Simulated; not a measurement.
{"formula": "ZnGaAl4", "space_group": "Cmcm", "property": "optical response and colour of a metal", "method": {"name": "r²SCAN", "program": "dft", "known_error": "In our tests on 21 metals, its reflectance near 633 nm missed the measured one by 4 percentage points in the median, but by 19 to 28 in copper, TiN and AuAl₂, and in an earlier test by 38 in VN."}, "notes": ["The spectrum is that of independent particles, without local fields or spin–orbit coupling. The free electrons' damping isn't calculated, but taken as 0.1 eV. The transitions between bands are smeared by 0.1 eV, and their lifetimes, which would smooth peaks and dips, are left out.", "A reflectance is a flat surface's at normal incidence, and the colour is that of its mirror reflection in daylight. They and ε are means over polarisations. The film is free-standing and has that mean ε, and the sunlight is AM1.5G. The sphere is far smaller than the wavelength, and a value for a range is a mean over photon energy.", "The lowest plasmon is taken as the first energy at which ε₁ rises through zero with an ε₂ under 2, or under 5 if that zero is sharp. The strongest peak of energy loss can lie far higher. Over 8 eV ε₁ often grazes zero, so the plasmon can be many eV wide, and another zero could have counted. Its energy hasn't been tested against measurement."], "structure": {"cell": {"a": 3.888, "b": 18.832, "c": 5.545}, "sites": [["Zn", "4c", 0, 0.4239, 0.25], ["Ga", "4c", 0, 0.7254, 0.25], ["Al", "4a", 0, 0, 0], ["Al", "4c", 0, 0.5772, 0.25], ["Al", "8f", 0, 0.1534, 0.5036]], "relaxed_in": "r²SCAN", "starting_structure": "a calculated one from the Alexandria database"}, "values": {"unscreened_plasma_energy_of_free_electrons_eV": 8.49, "least_unscreened_plasma_energy_over_polarisations_eV": 8.3, "polarisation_of_plasmon_and_onset": "none, as they are those of the mean ε", "lowest_plasmon_eV": 14.78, "interband_onset_eV": null, "reflectance_percent": {"450 nm": 88, "550 nm": 85, "633 nm": 85, "650 nm": 85}, "permittivity_at_633_nm": {"ε1": -42, "ε2": 26}, "interband_ε2": {"0.5 eV": 216, "0.75 eV": 126, "1 eV": 86, "1.25 eV": 59, "1.5 eV": 42, "2 eV": 25, "3 eV": 8.5, "5 eV": 1.7}, "plasmonic_quality_−ε1/ε2_at_633_nm": 1.6, "colour_CIELAB": {"L*": 94, "a*": 0, "b*": -2, "C*": 2}, "sunlight_absorbed_by_an_opaque_piece_percent": 12, "daylight_through_a_10_nm_film_percent": 9, "width_of_hyperbolic_range_eV": 0.0, "absorption_of_a_small_sphere_in_water_um2_per_um3": {"400 to 700 nm": 3.9, "700 to 1350 nm": 1.0}, "mean_interband_ε2_from_800_to_2500_nm": 97}, "ground_state": {"method": "r²SCAN", "program": "dft", "energy_above_hull_meV_per_atom": 90, "magnetic_order": "none"}, "notes_on_the_results": {"notes": ["The free electrons' plasma energy is 8.49 eV (8.3 along a, 8.8 along b and 8.4 along c). With the transitions between bands, the lowest plasmon lies at 14.78 eV, where the mean ε₁ rises through zero and ε₂, with the free electrons' part, is 0.17.", "The mean ε₂ of the transitions between bands is already over 1 at 0.3 eV, the lowest energy that is looked at, so no onset is given. A clear window, in which it stays under 1 just above the plasmon, is looked for only where the plasmon lies under 5 eV.", "At 633 nm, by axis, ε is −24 + 30i along a, −53 + 23i along b and −48 + 25i along c. Depending on the polarisation, it reflects 76% along a, 90% along b and 88% along c, a contrast of 14 points.", "The absorption of a small sphere of it in water has no strong, clear peak between 0.5 and 5 eV, but rises to 36 μm² per μm³ by 5 eV. The sphere's plasmon needs ε₁ near −3.5 and a small ε₂."]}, "run_times": {"this_property": ["r²SCAN single point with independent-particle optics (12 atoms, 336 k-points, 168-point k-mesh for the optics, 101 bands, k·p interpolation between the k-points): 2.3 min on 4 vCPUs (Intel Xeon)."]}}